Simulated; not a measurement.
{"formula": "KMgP3O9", "space_group": "P-6c2", "property": "phonon spectrum", "method": {"name": "harmonic phonons by finite displacements in r²SCAN", "program": "Our DFT code for the forces and phonopy 4.13 for the interpolation, with our own scripts for the force constants and sums", "known_error": "In our tests of r²SCAN, 11 of 136 crystals with a measured structure had an imaginary mode, and in 7 crystals whose lowest mode was at 20i to 73i cm⁻¹, VASP's lay within 9 cm⁻¹ of it."}, "notes": ["The force constants are from frozen waves at 4 distinct wavevectors, on a superlattice that is at least 13 Å across.", "The LO–TO splitting is from Born charges and ε∞ found by perturbation theory in our DFT code with r²SCAN.", "The zone's boundary is listed only where a wave doubles the cell.", "The dispersion's lines are in the reciprocal axes of the conventional cell, and run from Γ up to the wave that doubles the primitive cell. A point with * is interpolated, which is least sure for the lowest branches, and can make a real mode imaginary. At ζ = 0 the longitudinal modes have their shift for that direction.", "A negative frequency is an imaginary one.", "The remaining notes are on the crystal's structure and ground state.", "A real form can lie above another if it is made at high pressure or temperature. DFT can also misrank two forms, as r²SCAN puts rutile above anatase, and hcp Co above bcc.", "The gap in r²SCAN is typically 20 to 30% too narrow, by our tests."], "caution": "Some of these results are doubtful; see the notes after them.", "values": {"has_imaginary_modes": true, "most_imaginary_frequency_cm-1": -26, "most_imaginary_at": "M", "highest_frequency_cm-1": 1355, "optical_frequencies_at_gamma_cm-1": [80, 80, 98, 100, 100, 102, 112, 112, 112, 121, 121, 129, 135, 135, 157, 157, 177, 180, 180, 189, 199, 258, 258, 284, 284, 305, 312, 312, 332, 332, 346, 353, 362, 364, 364, 370, 370, 377, 377, 387, 387, 395, 395, 480, 480, 483, 483, 493, 494, 494, 498, 498, 499, 541, 548, 602, 602, 646, 651, 756, 756, 759, 759, 920, 920, 1024, 1024, 1034, 1034, 1111, 1111, 1122, 1122, 1179, 1188, 1245, 1245, 1262, 1263, 1263, 1355], "frequencies_at_zone_boundary_cm-1": {"M": [-26, 24, 66, 75, 78, 79, 94, 104, 107, 113, 114, 119, 135, 142, 142, 149, 149, 157, 159, 170, 173, 173, 175, 192, 263, 264, 277, 281, 293, 297, 298, 318, 318, 335, 345, 346, 350, 375, 379, 383, 385, 388, 388, 394, 404, 418, 477, 479, 482, 490, 493, 496, 503, 505, 531, 531, 532, 553, 602, 603, 641, 645, 756, 757, 766, 778, 920, 920, 1034, 1039, 1055, 1091, 1110, 1116, 1117, 1168, 1184, 1188, 1245, 1247, 1260, 1266, 1280, 1324], "L": [40, 40, 82, 82, 92, 92, 97, 97, 118, 118, 129, 129, 132, 132, 135, 135, 144, 144, 163, 163, 172, 172, 173, 173, 263, 263, 281, 281, 300, 300, 312, 312, 322, 322, 349, 349, 364, 364, 379, 379, 385, 385, 390, 390, 405, 405, 477, 477, 488, 488, 496, 496, 503, 503, 531, 531, 545, 545, 603, 603, 643, 643, 757, 757, 771, 771, 920, 920, 1036, 1036, 1075, 1075, 1114, 1114, 1125, 1125, 1185, 1185, 1257, 1257, 1266, 1266, 1303, 1303], "A": [63, 63, 63, 63, 97, 97, 101, 101, 101, 101, 109, 109, 133, 133, 139, 139, 139, 139, 160, 160, 160, 160, 198, 198, 274, 274, 274, 274, 318, 318, 318, 318, 344, 344, 356, 356, 372, 372, 372, 372, 383, 383, 395, 395, 395, 395, 482, 482, 482, 482, 495, 495, 495, 495, 496, 496, 546, 546, 602, 602, 648, 648, 757, 757, 757, 757, 920, 920, 1029, 1029, 1029, 1029, 1116, 1116, 1116, 1116, 1184, 1184, 1255, 1255, 1255, 1255, 1353, 1353]}, "dispersion_cm-1": {"(ζ, 0, 0)": {"ζ = 0": [0, 0, 0, 80, 80, 98, 100, 100, 102, 112, 112, 112, 121, 121, 129, 135, 147, 157, 157, 177, 180, 180, 189, 199, 258, 258, 284, 290, 305, 311, 312, 332, 342, 346, 353, 362, 364, 364, 370, 370, 377, 378, 387, 387, 395, 412, 480, 480, 483, 491, 493, 494, 498, 498, 499, 527, 541, 548, 602, 602, 646, 651, 756, 756, 759, 786, 920, 920, 1024, 1028, 1034, 1088, 1111, 1117, 1122, 1173, 1179, 1188, 1245, 1245, 1262, 1263, 1263, 1355], "ζ = 1/4*": [43, 54, 55, 68, 81, 81, 91, 97, 103, 112, 118, 120, 122, 134, 135, 135, 137, 149, 158, 171, 177, 177, 191, 194, 261, 271, 277, 288, 302, 304, 306, 322, 322, 339, 344, 348, 354, 374, 378, 378, 386, 386, 387, 388, 399, 415, 480, 483, 485, 489, 494, 495, 496, 500, 521, 531, 536, 551, 602, 603, 642, 645, 756, 758, 762, 783, 920, 920, 1031, 1034, 1044, 1090, 1111, 1117, 1118, 1171, 1182, 1188, 1245, 1246, 1261, 1265, 1271, 1341], "ζ = 1/2": [-26, 24, 66, 75, 78, 79, 94, 104, 107, 113, 114, 119, 135, 142, 142, 149, 149, 157, 159, 170, 173, 173, 175, 192, 263, 264, 277, 281, 293, 297, 298, 318, 318, 335, 345, 346, 350, 375, 379, 383, 385, 388, 388, 394, 404, 418, 477, 479, 482, 490, 493, 496, 503, 505, 531, 531, 532, 553, 602, 603, 641, 645, 756, 757, 766, 778, 920, 920, 1034, 1039, 1055, 1091, 1110, 1116, 1117, 1168, 1184, 1188, 1245, 1247, 1260, 1266, 1280, 1324]}, "(ζ, ζ, 0)": {"ζ = 0": [0, 0, 0, 80, 80, 98, 100, 100, 102, 112, 112, 112, 121, 121, 129, 135, 147, 157, 157, 177, 180, 180, 189, 199, 258, 258, 284, 290, 305, 311, 312, 332, 342, 346, 353, 362, 364, 364, 370, 370, 377, 378, 387, 387, 395, 412, 480, 480, 483, 491, 493, 494, 498, 498, 499, 527, 541, 548, 602, 602, 646, 651, 756, 756, 759, 786, 920, 920, 1024, 1028, 1034, 1088, 1111, 1117, 1122, 1173, 1179, 1188, 1245, 1245, 1262, 1263, 1263, 1355], "ζ = 1/3*": [17, 46, 61, 70, 73, 85, 100, 107, 109, 113, 114, 121, 130, 137, 148, 151, 151, 154, 155, 168, 170, 173, 175, 192, 252, 265, 285, 287, 296, 298, 298, 302, 319, 332, 332, 348, 367, 372, 373, 380, 386, 389, 400, 404, 404, 407, 474, 479, 485, 487, 496, 501, 506, 512, 522, 527, 532, 553, 602, 603, 642, 648, 751, 758, 767, 778, 917, 922, 1032, 1054, 1060, 1078, 1111, 1114, 1121, 1168, 1184, 1186, 1244, 1247, 1260, 1275, 1275, 1321], "ζ = 1/2": [-26, 24, 66, 75, 78, 79, 94, 104, 107, 113, 114, 119, 135, 142, 142, 149, 149, 157, 159, 170, 173, 173, 175, 192, 263, 264, 277, 281, 293, 297, 298, 318, 318, 335, 345, 346, 350, 375, 379, 383, 385, 388, 388, 394, 404, 418, 477, 479, 482, 490, 493, 496, 503, 505, 531, 531, 532, 553, 602, 603, 641, 645, 756, 757, 766, 778, 920, 920, 1034, 1039, 1055, 1091, 1110, 1116, 1117, 1168, 1184, 1188, 1245, 1247, 1260, 1266, 1280, 1324]}, "(0, 0, ζ)": {"ζ = 0": [0, 0, 0, 80, 80, 98, 100, 100, 103, 112, 112, 121, 121, 122, 129, 135, 135, 157, 157, 177, 180, 180, 189, 199, 258, 258, 284, 284, 311, 311, 332, 332, 335, 346, 362, 364, 364, 370, 370, 377, 377, 387, 387, 393, 395, 395, 480, 480, 483, 483, 493, 494, 494, 498, 498, 499, 544, 548, 602, 602, 646, 651, 756, 756, 759, 759, 920, 920, 1024, 1024, 1034, 1034, 1111, 1111, 1122, 1122, 1179, 1188, 1245, 1245, 1263, 1263, 1351, 1355], "ζ = 1/4*": [31, 31, 55, 88, 88, 90, 90, 101, 107, 107, 107, 121, 123, 130, 130, 137, 137, 155, 155, 160, 174, 174, 195, 199, 263, 263, 281, 281, 313, 313, 327, 327, 338, 348, 354, 362, 370, 370, 373, 375, 375, 391, 391, 391, 396, 396, 481, 481, 484, 484, 494, 494, 494, 497, 497, 498, 544, 547, 602, 602, 647, 650, 756, 756, 758, 758, 920, 920, 1026, 1026, 1033, 1033, 1112, 1112, 1120, 1120, 1181, 1187, 1248, 1248, 1261, 1261, 1352, 1355], "ζ = 1/2": [63, 63, 63, 63, 97, 97, 101, 101, 101, 101, 109, 109, 133, 133, 139, 139, 139, 139, 160, 160, 160, 160, 198, 198, 274, 274, 274, 274, 318, 318, 318, 318, 344, 344, 356, 356, 372, 372, 372, 372, 383, 383, 395, 395, 395, 395, 482, 482, 482, 482, 495, 495, 495, 495, 496, 496, 546, 546, 602, 602, 648, 648, 757, 757, 757, 757, 920, 920, 1029, 1029, 1029, 1029, 1116, 1116, 1116, 1116, 1184, 1184, 1255, 1255, 1255, 1255, 1353, 1353]}}, "density_of_states": {"bin_width_cm-1": 100, "percent_of_modes": [8, 20, 6, 18, 10, 6, 5, 5, 0, 2, 5, 7, 6, 2], "percent_imaginary": 0.1}, "mean_frequency_cm-1": null, "zero_point_energy_meV_per_atom": null, "vibrational_entropy_J_per_K_mol_atoms": null, "isochoric_heat_capacity_J_per_K_mol_atoms": null}, "structure": {"cell": {"a": 6.623, "c": 9.822}, "sites": [["K", "2a", 0, 0, 0], ["Mg", "2c", "1/3", "2/3", 0], ["P", "6k", 0.4416, 0.049, 0.25], ["O", "6k", 0.4275, 0.2839, 0.25], ["O", "12l", 0.0741, 0.4115, 0.12]], "relaxed_in": "r²SCAN", "starting_structure": "a measured one from the Crystallography Open Database"}, "ground_state": {"method": "r²SCAN", "program": "our DFT code", "energy_above_hull_meV_per_atom": 6, "magnetic_order": "none"}, "notes_on_the_results": {"notes": ["There are imaginary modes at 1 of the 4 wavevectors that were calculated. The lowest calculated mode is 26i cm⁻¹ at M. It has 84% of its kinetic energy on O and 12% on K. O moves furthest. So the crystal would distort at 0 K, unless zero-point motion prevents it. Heat can make such a structure stable, which harmonic phonons can't show.", "The optical frequencies at Γ are without the shift of the longitudinal modes, which takes none above the highest.", "The sums over the modes don't count as values, since they need every mode to be real. With every imaginary mode taken as a real one of the same size, the sums over the zone give a mean frequency of 507 cm⁻¹, a zero-point energy of 94.3 meV per atom, and at 298 K an entropy of 17.3 and a heat capacity of 16.1 J/(K·mol of atoms). The lowest gap in the spectrum runs from 199 to 252 cm⁻¹.", "The remaining notes are on the crystal's structure and ground state.", "The crystal lies 6 meV per atom above another structure of this formula, one from our own calculations in space group R3."]}, "run_times": {"this_property": ["Our DFT code, r²SCAN single point (28 atoms, 48 k-points): 15 s on 4 vCPUs (AMD EPYC).", "Our DFT code, r²SCAN single point, 71 runs: from 11 s (28 atoms, 48 k-points) to 28 s (56 atoms, 24 k-points) on 16 vCPUs (AMD EPYC), summing to 22 min.", "Our DFT code, r²SCAN DFPT permittivity and Born charges with their ground state (28 atoms, 48 k-points, further k-points of its own for the field's response): 17 s on 16 vCPUs (AMD EPYC).", "phonopy, phonon spectrum and thermal properties from given force constants (28 atoms): 6 s on 4 vCPUs (AMD EPYC).", "phonopy, phonon density of states from given force constants (28 atoms): 3 s on 4 vCPUs (AMD EPYC).", "phonopy, phonon dispersion from given force constants (28 atoms): 2 s on 4 vCPUs (AMD EPYC).", "Together these used 6.1 vCPU-hours."]}}